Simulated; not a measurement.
{"formula": "Sr2AgSi3", "space_group": "Fmmm", "property": "plasma frequency and Fermi velocity", "method": {"name": "r²SCAN", "program": "The DFT code and BoltzTraP2 26.3.1", "known_error": "In our tests on 28 metals, its plasma frequencies missed the measured ones by 13% in the median and were mostly too high, most of all in the magnets Fe and FeSn, at 1.7 and 2.6 times the measured."}, "notes": ["BoltzTraP2 interpolated the bands from 136 irreducible k-points. The sums over the Fermi surface are at 300 K, without spin–orbit coupling. The plasma frequency is Drude's, unscreened. All electrons are taken to have one mean free path λ, which isn't calculated. Correlations that make electrons heavier are left out."], "structure": {"cell": {"a": 8.458, "b": 9.287, "c": 14.616}, "sites": [["Sr", "8f", 0.25, 0.25, 0.25], ["Sr", "8h", 0, 0.2478, 0], ["Ag", "8i", 0, 0, 0.3336], ["Si", "8i", 0, 0, 0.1613], ["Si", "16n", 0.2431, 0, 0.0807]], "relaxed_in": "r²SCAN", "starting_structure": "a calculated one, made by putting other elements into a structure from the Materials Project or the Crystallography Open Database and relaxing it with the learned potential PET-OMat"}, "values": {"plasma_frequency_eV": 1.54, "rms_fermi_velocity_1e5_m_per_s": 4.25, "resistivity_times_mean_free_path_1e-16_ohm_m2": 90.1, "lowest_plasma_frequency_eV": 1.21, "highest_plasma_frequency_eV": 1.9, "resistivity_times_mean_free_path_along_best_axis_1e-16_ohm_m2": 62.0, "resistivity_times_mean_free_path_along_worst_axis_1e-16_ohm_m2": 161}, "ground_state": {"method": "r²SCAN", "program": "dft", "energy_above_hull_meV_per_atom": 0, "magnetic_order": "none"}, "notes_on_the_results": {"notes": ["The plasma frequency is 1.90 eV along a, 1.42 along c and 1.21 along b, with a root mean square of 1.54. On their own k-mesh, these sums have 0.12 states per eV and atom at the Fermi level.", "The resistivity times λ is 62.0 × 10⁻¹⁶ Ω m² along a, 91.3 along c and 161 along b, with a harmonic mean of 90.1."]}, "run_times": {"this_property": ["r²SCAN single point with band energies, 3 runs (12 atoms, 189 k-points): from 9 s (bands at 62 k-points) to 28 s (bands at 320 k-points) on 16 vCPUs (AMD EPYC), summing to 51 s.", "BoltzTraP2, band interpolation and Boltzmann transport, 2 runs (12 atoms, 5 bands): 2 s (62 irreducible k-points) and 2 s (136 irreducible k-points) on 4 vCPUs (Intel Xeon).", "Together these used 14 vCPU-minutes."]}}